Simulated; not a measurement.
{"formula": "K2S2O6", "space_group": "P321", "property": "orbital make-up of the electronic states", "method": {"name": "r²SCAN, with Löwdin's projections of the states", "program": "our DFT code", "known_error": "In our tests on 61 crystals, our DFT code and VASP agreed within 0.05 eV on a centre and 1 point on a share nine times in ten, but another choice of orbitals often changes a share by 10 to 60% of itself, and typically moves a centre by 0.1 eV, or by 0.3 for an early metal's d and 0.7 for a metal's p."}, "notes": ["Our DFT code projects the states on free atoms' orbitals, made orthogonal by Löwdin's method, and our own script averages over energy, so counts and shares are approximate.", "A shell's centre is the mean energy of the middle 80% of its filled states, over all its element's atoms, and its marks are the means around their 10% and 90% points. Its count includes its share of the bonds, so a formally empty shell has one too.", "Energies are from the valence-band top, and states are counted down to −12 eV, or −17 for K 3p. A shell may have gaps between its marks, so its centre is a mean and needn't be a level. Weight in a distant band can pull a mark far out, and the centre too.", "The shares of the highest filled and the lowest empty state are means over any states that are degenerate with them. Those within 0.3 eV can differ, since a flatter band nearby can outweigh that state.", "The remaining notes are on the crystal's structure and ground state.", "The gap in r²SCAN is typically 20 to 30% too narrow, by our tests."], "caution": "Some of these results are doubtful; see the notes after them.", "values": {"filled_shells": {"K 3p": {"electrons_per_atom": 6.0, "centre_eV": -10.82, "lower_mark_eV": -11.0, "upper_mark_eV": -10.6}, "S 3p": {"electrons_per_atom": 1.8, "centre_eV": -6.24, "lower_mark_eV": -10.7, "upper_mark_eV": -3.0}, "O 2p": {"electrons_per_atom": 4.9, "centre_eV": -2.66, "lower_mark_eV": -6.2, "upper_mark_eV": -0.4}}, "shares_within_0.3_eV_of_the_valence_band_top_percent": {"O 2p": 86, "S 3p": 4, "the rest": 10}, "shares_within_0.3_eV_of_the_conduction_band_bottom_percent": {"O 2p": 24, "S 3p": 20, "the rest": 56}, "shares_of_the_highest_filled_state_percent": {"O 2p": 78, "S 3p": 7, "the rest": 15}, "shares_of_the_lowest_empty_state_percent": {"O 2p": 22, "S 3p": 19, "the rest": 58}}, "structure": {"cell": {"a": 9.763, "c": 6.31}, "sites": [["K", "3e", 0.2903, 0, 0], ["K", "3f", 0.616, 0, 0.5], ["S", "2c", 0, 0, 0.3263], ["S", "2d", "1/3", "2/3", 0.1057], ["S", "2d", "1/3", "2/3", 0.7623], ["O", "6g", 0.0259, 0.8703, 0.2658], ["O", "6g", 0.1672, 0.6011, 0.1615], ["O", "6g", 0.3015, 0.7928, 0.7018]], "relaxed_in": "r²SCAN", "starting_structure": "a calculated one from the Materials Project"}, "ground_state": {"method": "r²SCAN", "program": "our DFT code", "energy_above_hull_meV_per_atom": 27, "magnetic_order": "none"}, "notes_on_the_results": {"notes": ["What a shell has below the lowest energy that is counted, as in the 2s bands of N, O and F, is left out, so its count can be short. That limit may run through a band here, so the marks and centres of S 3p may depend on it.", "The highest energy at which K 3p holds most of the states is −10.67 eV, and the next band begins 0.05 eV above that.", "The rest of the states lies in shells that aren't named, such as most elements' outer s, or in no orbital, as between the atoms. At the conduction-band bottom it is so large that the named shells are a poor description. Most metals' empty p shells aren't projected on, so their neighbours' counts and shares take in part of that weight.", "The remaining notes are on the crystal's structure and ground state.", "The crystal's relaxation moved far from the starting structure."]}, "run_times": {"this_property": ["Our DFT code, r²SCAN single point with density of states (30 atoms, 36 k-points, 441-point k-mesh for the density of states): 65 s on 16 vCPUs (AMD EPYC)."]}}